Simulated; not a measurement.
{"formula": "TlCu5V3O13", "space_group": "P-1", "property": "a calculation that gave no result", "of": {"calculation": "magnetocrystalline anisotropy", "settings": {"functional": "r2SCAN", "self-consistent": false}}, "method": {"name": "magnetocrystalline anisotropy, for the crystal as relaxed in r²SCAN+U (U = 3 eV on Cu and 1 eV on V)", "program": "dft"}, "notes": ["The remaining notes are on the crystal's structure and ground state.", "In our tests on ten oxides and oxychlorides of divalent Cu, the gap in r²SCAN with a U missed measured ones by 0.4 eV on average, and was from 1.0 too narrow to 0.4 too wide.", "r²SCAN+U can choose the wrong magnetic order, or give one to a crystal that really has none.", "Where Cu is beyond divalent, the gap and the moments can be false: r²SCAN with a U gave both to LaCuO₃, whose films are paramagnetic metals (Wang et al., arXiv:2504.07369, 2025)."], "caution": "The crystal's structure or ground state is in some doubt; see the notes after the results.", "structure": {"cell": {"a": 6.095, "b": 8.252, "c": 10.757, "alpha": 97.68, "beta": 92.21, "gamma": 90.33}, "sites": [["Tl", "2i", 0.2483, 0.019, 0.4053], ["Cu", "2i", 0.0006, 0.6033, 0.7723], ["Cu", "2i", 0.2345, 0.1109, 0.1086], ["Cu", "2i", 0.2564, 0.3087, 0.6474], ["Cu", "2i", 0.268, 0.3562, 0.9398], ["Cu", "2i", 0.4936, 0.3945, 0.2324], ["V", "2i", 0.242, 0.62, 0.4936], ["V", "2i", 0.256, 0.6831, 0.1185], ["V", "2i", 0.2565, 0.9742, 0.7901], ["O", "2i", 0.0086, 0.7248, 0.4667], ["O", "2i", 0.0192, 0.6274, 0.1864], ["O", "2i", 0.0285, 0.8468, 0.7811], ["O", "2i", 0.241, 0.3441, 0.1187], ["O", "2i", 0.2416, 0.8826, 0.1129], ["O", "2i", 0.2465, 0.549, 0.6558], ["O", "2i", 0.2559, 0.4602, 0.3817], ["O", "2i", 0.2515, 0.0794, 0.6658], ["O", "2i", 0.2669, 0.5912, 0.9658], ["O", "2i", 0.2673, 0.1166, 0.9238], ["O", "2i", 0.4567, 0.7418, 0.4792], ["O", "2i", 0.4781, 0.847, 0.7804], ["O", "2i", 0.4937, 0.365, 0.8002]], "relaxed_in": "r²SCAN+U (U = 3 eV on Cu and 1 eV on V)", "starting_structure": "a measured one from the Crystallography Open Database"}, "ground_state": {"method": "r²SCAN+U", "program": "dft", "energy_above_hull_meV_per_atom": 3, "magnetic_order": "antiferromagnetic", "kind_of_order_is_decided_in_this_method": false}, "notes_on_the_results": {"notes": ["The anisotropy is not settled, since the spins' response to spin–orbit coupling comes out unstable. An unstable response may be the method's fault, or the calculated collinear order may be no minimum.", "The remaining notes are on the crystal's structure and ground state.", "The magnetic order is undecided, since the lowest states are too close to rank with confidence.", "The gap depends on the order: in r²SCAN+U and on the same k-points, another state, with a net moment of 1.0 μB per formula unit, has a gap that is 0.09 eV narrower."]}, "run_times": {"this_calculation": ["r²SCAN single point with force-theorem magnetic anisotropy, stopped by an error, 3 runs (44 atoms, 24 k-points, spin-polarised): 3.5 to 10 min each on 16 vCPUs, summing to 21 min."]}}